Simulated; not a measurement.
{"formula": "CoAl", "space_group": "Pm-3m", "property": "thermal expansion", "method": {"name": "the quasi-harmonic approximation to first order (Grüneisen's relation), by finite displacements in r²SCAN", "program": "The DFT code for the forces and stresses, with our own scripts for the phonons and their sums", "known_error": "In our test of r²SCAN on 24 metals, mostly elements, the mean coefficient near 300 K was typically 10% from the measured one, and nine in ten were within 27%."}, "notes": ["The phonons are frozen waves at 6 special wavevectors, in supercells of up to 12 atoms, with the crystal pulled and pushed by up to 0.8%.", "The modes and the stiffness are kept as at 0 K, so above 300 K a real crystal's coefficient usually rises further than these do.", "The full quasi-harmonic approximation, which lets the crystal soften as it swells and here, as a simplification, takes each frequency as a straight line in the strain, is no surer than the first order.", "In our test, a finer set of wavevectors typically moved the Grüneisen parameter of a group of modes by under 0.1, but by up to 0.4, and its mean frequency by up to 6%.", "The listed modes are at the volume of 0 K, and their Grüneisen parameters are for pressure from all sides. A single mode's is less sure than a group's, above all at a low frequency.", "Left out are defects, melting and other changes of phase, and any anharmonicity beyond the modes' shift with strain.", "The spins are held in their order of 0 K at every temperature, so the change of volume as that order is lost, as in Invar, is left out too, as is their heat capacity.", "In our test of r²SCAN on magnetic metals, the mean coefficient was 1% too high for Fe, 18% too high for Co, 19% too low for Ni (against values from memory), and 2.4 times the measured one for Cr, which is near its Néel point.", "A mean coefficient is over the directions, and at one temperature unless a range is named. The bulk moduli are Reuss's bound. Those at 0 and 300 K are the static lattice's at those temperatures' volumes, so they have only the softening that comes from swelling. The modes are grouped by frequency, and their Grüneisen parameters are weighted by heat capacity. Those, the thermal pressures and any compliances are at the volume of 0 K with zero-point motion, and the mean coefficient is the thermal pressure over three times the modulus there.", "Wavevectors q are in the reciprocal axes of the conventional cell.", "The remaining notes are on the crystal's structure and ground state.", "r²SCAN can give a metal moments that are too large, or that the real one lacks, and can choose the wrong order."], "caution": "The crystal's structure or ground state is in some doubt; see the notes after the results.", "structure": {"cell": {"a": 2.834}, "sites": [["Co", "1a", 0, 0, 0], ["Al", "1b", 0.5, 0.5, 0.5]], "relaxed_in": "r²SCAN", "starting_structure": "a calculated one from the Materials Project"}, "values": {"mean_linear_expansion_at_300_K_1e-6_per_K": 9.6, "mean_linear_expansion_by_temperature_1e-6_per_K": {"100 K": 3.7, "200 K": 8.0, "300 K": 9.6, "400 K": 10.3, "500 K": 10.7, "700 K": 11.0, "1000 K": 11.1, "1300 K": 11.2}, "mean_linear_expansion_from_300_to_1000_K_1e-6_per_K": 10.8, "fully_quasi_harmonic_expansion_at_300_K_1e-6_per_K": 10.1, "mean_gruneisen_parameter_at_300_K": 1.56, "mean_frequency_by_half_of_the_modes_cm-1": {"lower": 207, "upper": 353}, "gruneisen_parameter_by_half_of_the_modes": {"lower": 1.5, "upper": 1.6}, "part_of_mean_expansion_by_half_of_the_modes_1e-6_per_K": {"lower": 5.0, "upper": 4.6}, "thermal_pressure_at_300_K_MPa_per_K": 4.9, "zero_point_swelling_percent_of_volume": 0.69, "volume_at_300_K_Å3_per_atom": 11.51, "density_at_300_K_g_per_cm3": 6.2, "static_bulk_modulus_GPa": 173, "bulk_modulus_at_0_K_GPa": 168, "bulk_modulus_at_300_K_GPa": 165, "heat_capacity_at_constant_pressure_at_300_K_J_per_K_mol_atoms": 21.8, "specific_heat_at_300_K_J_per_g_K": 0.507, "electrons_part_of_heat_capacity_J_per_K_mol_atoms": 0.1, "calculated_wavevectors": [{"at": "q = (1/6, 1/6, 0)", "percent_of_zone": 14.8, "modes_as_cm-1_and_gruneisen_parameter": [[114, 1.1], [131, 1.3], [191, 1.66], [329, 1.62], [353, 1.67], [361, 1.55]]}, {"at": "q = (1/3, 1/6, 1/6)", "percent_of_zone": 29.6, "modes_as_cm-1_and_gruneisen_parameter": [[172, 1.53], [191, 1.65], [244, 1.54], [332, 1.51], [336, 1.65], [372, 1.92]]}, {"at": "q = (1/2, 1/6, 0)", "percent_of_zone": 14.8, "modes_as_cm-1_and_gruneisen_parameter": [[223, 1.56], [224, 1.44], [235, 1.4], [299, 1.41], [335, 1.62], [412, 1.58]]}, {"at": "q = (1/2, 1/3, 1/6)", "percent_of_zone": 29.6, "modes_as_cm-1_and_gruneisen_parameter": [[206, 1.66], [217, 1.55], [239, 1.51], [318, 1.43], [367, 1.82], [395, 1.63]]}, {"at": "M", "percent_of_zone": 3.7, "modes_as_cm-1_and_gruneisen_parameter": [[213, 1.11], [213, 1.11], [251, 1.39], [292, 1.43], [397, 1.72], [397, 1.72]]}, {"at": "q = (1/2, 1/2, 1/3)", "percent_of_zone": 7.4, "modes_as_cm-1_and_gruneisen_parameter": [[240, 1.97], [246, 1.68], [246, 1.68], [341, 1.72], [385, 1.49], [385, 1.49]]}]}, "measured": ["The measured bulk modulus is 162 GPa (quoted by Liu et al., PLoS One, 2015).", "Measured: bulk modulus 162 GPa (CsCl type).", "Measured: bulk modulus 162 GPa.", "Measured: density 6.14 g/cm³ (B2, from lattice parameters).", "Measured: density 6.04 g/cm³ (cubic, theoretical density).", "Measured: density 6.04 g/cm³ (given as specific gravity)."], "ground_state": {"method": "r²SCAN", "program": "dft", "energy_above_hull_meV_per_atom": 0, "magnetic_order": "antiferromagnetic"}, "notes_on_the_results": {"notes": ["The wavevectors were chosen by the learned potential PET-OMat, which gives 10.5 × 10⁻⁶/K for the mean coefficient at 300 K, on a structure that the potential relaxed and DFT didn't. In our tests such a set typically missed a denser one's mean coefficient by 1%, and one time in ten by 4%.", "No mode at these wavevectors has a negative Grüneisen parameter.", "In DFT the crystal has no imaginary mode at the wavevectors that were calculated for these numbers, near the volume that zero-point motion gives it. The electrons are smeared by 0.25 eV, which can hide an instability that comes from states near the Fermi level. The crystal is stable throughout the zone in the learned potential PET-OMat, on a structure that the potential relaxed and DFT didn't.", "A separate calculation of its harmonic spectrum, by frozen waves, found no imaginary mode at its own wavevectors.", "The remaining notes are on the crystal's structure and ground state.", "In its magnetic order, a distortion strains the crystal by up to 1.7%, which is averaged out in the structure that is given."]}, "run_times": {"this_property": ["The learned potential PET-OMat, relaxation, and quasi-harmonic phonons in supercells (2-atom unit cell): 19 s on 4 vCPUs (Intel Xeon).", "r²SCAN single point, 10 runs (4 atoms, spin-polarised): from 12 s to 27 s (both of those: 4,608 k-points) on 4 vCPUs, summing to 3.3 min.", "r²SCAN single point, 14 runs (12 atoms, spin-polarised): from 12 s (192 k-points) to 37 s (245 k-points) on 16 vCPUs, summing to 4.2 min.", "Together these used 82 vCPU-minutes."]}}